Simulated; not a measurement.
{"formula": "K3Tl3PtO8", "space_group": "R-3m", "property": "refractive index and optical absorption", "method": {"name": "r²SCAN by independent particles, moved to HSE06's gap, without excitons, local fields, phonons or spin–orbit coupling", "program": "dft", "known_error": "In our tests on 54 crystals with direct gaps over 1.2 eV, it missed the refractive index measured below the gap by 3% on average, while Abbe numbers were about a quarter too high, and absorption near the edge was often only half the measured."}, "notes": ["If p, d or f levels of Tl and Pt form a band edge, spin–orbit coupling mixes them, which can brighten a weak or forbidden transition, though not one that parity forbids, and can shrink the spread between polarisations.", "The onsets share the error of HSE06's gap. We have no test on such crystals, and in our tests on nine compounds of Pd, Pt or Ir without moments, none an oxide, fluoride or chloride, HSE06 missed the measured gap by 0.3 eV on average, either way.", "The remaining notes are on the crystal's structure and ground state.", "In our tests on compounds of Rh, Ir, Pd, Pt or Au with oxygen or a halogen, the gap in r²SCAN was typically 30 to 50% narrower than HSE06's, which may itself be too wide.", "With spin–orbit coupling a gap in r²SCAN is usually too narrow, so it needn't be nearer the real one than the gap without."], "caution": "Some of these results are doubtful; see the notes after them.", "values": {"refractive_index_at_long_wavelengths": 2.17, "electronic_permittivity": 4.72, "refractive_index_at_589_nm": 2.31, "refractive_index_at_589_nm_by_polarisation": {"across c": 2.44, "along c": 2.04}, "birefringence_at_long_wavelengths": 0.302, "birefringence_at_589_nm": 0.397, "abbe_number": null, "onset_of_direct_absorption_at_1_per_μm_eV": 2.77, "onset_above_band_gap_eV": 0.59, "onset_of_direct_absorption_at_10_per_μm_eV": 3.29, "direct_absorption_at_589_nm_per_μm": 0, "efficiency_of_an_ideal_solar_cell_0.5_μm_thick_by_direct_absorption_percent": 7.0}, "structure": {"cell": {"a": 6.751, "c": 18.43}, "sites": [["K", "9d", 0.5, 0, 0.5], ["Tl", "9e", 0.5, 0, 0], ["Pt", "3a", 0, 0, 0], ["O", "6c", 0, 0, 0.2681], ["O", "18h", 0.1473, 0.8527, 0.0582]], "relaxed_in": "r²SCAN", "starting_structure": "a guess, made by putting other elements into another crystal's structure, and relaxing or resizing it with learned potentials"}, "ground_state": {"method": "r²SCAN", "program": "dft", "energy_above_hull_meV_per_atom": 0, "magnetic_order": "none"}, "notes_on_the_results": {"notes": ["Every transition is moved up by 0.82 eV, which makes the least direct gap 2.28 eV, as in HSE06. The band gap in HSE06 is 2.18 eV, and without phonons nothing is absorbed between the two.", "The transition across r²SCAN's least direct gap, at Γ, is forbidden or nearly so: its Kane energy 2|p|²/m is under 0.01 eV. The first transition at that point whose mean Kane energy is 1 eV or more lies 1.35 eV higher.", "Direct absorption that is under 1 per μm, but can still matter in a thick piece, begins at the least direct gap of 2.28 eV.", "Some polarisation reaches 1 per μm at 2.75 eV, and at 3.35 eV all of them do, a spread of 0.60 eV. By axis, it is first reached at 2.75 eV across c and 3.35 eV along c.", "Up to 9 eV, the mean ε₂, smoothed by 0.1 eV, has peaks of 3.3 at 3.7 eV, 5.7 at 4.8 eV, 4.8 at 5.9 eV and 5.2 at 6.7 eV.", "The mean index rises by 0.1468 from 656 to 486 nm, for an Abbe number of 9.0, which doesn't count, since the crystal absorbs at or near those wavelengths.", "Sunlight (AM1.5G) offers 11.0 mA/cm² above the band gap of 2.18 eV, of which a film 500 nm thick on a mirror, with no reflection at its front, absorbs 4.1 by direct transitions. With only the radiative loss of a perfect absorber with that gap, a film's efficiency would be 7.0%.", "Spin–orbit coupling, which is left out, narrows the least direct gap by 0.12 eV, and may move the onsets by as much."]}, "run_times": {"this_property": ["HSE06 single point with band energies (15 atoms, 4×4×4 k-mesh, bands at 1 k-point): 14 s on 16 vCPUs (AMD EPYC).", "r²SCAN single point with independent-particle optics (15 atoms, 4×4×4 k-mesh, 121 bands, k·p interpolation between the k-points): 34 s on 4 vCPUs (AMD EPYC).", "r²SCAN single point with independent-particle optics (15 atoms, 4×4×4 k-mesh, 1 k-point for the optics, 26 empty bands): 12 s on 4 vCPUs (AMD EPYC).", "Together these used 6.8 vCPU-minutes."]}}